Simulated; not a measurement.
{"formula": "La3Mg7In2", "space_group": "R-3m", "property": "electric field gradients and quadrupole couplings", "method": {"name": "r²SCAN", "program": "dft", "known_error": "In our tests on 74 crystals, 83 quadrupole couplings of various elements lay typically 10% from the measured ones, and within 25% four times in five, though small ones can be far off."}, "notes": ["The gradients are for atoms at rest. Vzz is the tensor's principal value of largest size. A coupling is the size of eQVzz/h, for the isotope's tabulated quadrupole moment Q (Stone, IAEA, INDC(NDS)-0833, 2021). A site's number counts its element's sites in the structure's order.", "Spin–orbit coupling is left out, which can move the gradients at and beside In. In our tests it moved some heavy elements' by next to nothing, and Bi's in Bi₂Se₃ by over half."], "caution": "Some of these results are doubtful; see the notes after them.", "structure": {"cell": {"a": 6.183, "c": 29.538}, "sites": [["La", "3a", 0, 0, 0], ["La", "6c", 0, 0, 0.1448], ["Mg", "3b", 0, 0, 0.5], ["Mg", "18h", 0.1651, 0.8349, 0.2522], ["In", "6c", 0, 0, 0.3343]], "relaxed_in": "r²SCAN", "starting_structure": "a calculated one from the Alexandria database"}, "values": {"sites": {"La1": {"Vzz_1e21_V_per_m2": 5.6, "asymmetry": 0.0, "isotope": "139La", "quadrupole_coupling_size_MHz": 27.9, "highest_NQR_line_MHz": 5.98}, "La2": {"Vzz_1e21_V_per_m2": -3.98, "asymmetry": 0.0, "isotope": "139La", "quadrupole_coupling_size_MHz": 19.8, "highest_NQR_line_MHz": 4.24}, "Mg1": {"Vzz_1e21_V_per_m2": 0.52, "asymmetry": 0.0, "isotope": "25Mg", "quadrupole_coupling_size_MHz": 2.49, "highest_NQR_line_MHz": 0.748}, "Mg2": {"Vzz_1e21_V_per_m2": 0.35, "asymmetry": 0.27, "isotope": "25Mg", "quadrupole_coupling_size_MHz": 1.7, "highest_NQR_line_MHz": 0.503}, "In": {"Vzz_1e21_V_per_m2": -9.3, "asymmetry": 0.0, "Vzz_axis": "along c", "isotope": "115In", "quadrupole_coupling_size_MHz": 174, "highest_NQR_line_MHz": 28.9}}}, "ground_state": {"method": "r²SCAN", "program": "dft", "energy_above_hull_meV_per_atom": 100, "magnetic_order": "none"}, "notes_on_the_results": {"notes": ["By Löwdin's projections, In's p orbital along the axis of Vzz holds 1.26 electrons, and the two across it 0.89 each on average. These counts move charge from anions to cations, so they compare only between sites with like neighbours, and to about 0.03 electron. In our tests such counts followed large changes of a gradient, but not always those of about 10%.", "At La1, La2, Mg1 and Mg2, a coarser mesh of k-points may change the gradient by up to a quarter, or by 0.04 × 10²¹ V/m² where it is small."]}, "run_times": {"this_property": ["r²SCAN single point with electric field gradients (12 atoms, 784 k-points): 16 s on 16 vCPUs (Intel Xeon).", "r²SCAN single point with electric field gradients (12 atoms, 256 k-points): 28 s on 4 vCPUs (Intel Xeon).", "r²SCAN single point (12 atoms, 256 k-points): 50 s on 4 vCPUs (Intel Xeon).", "Together these used 9.5 vCPU-minutes."]}}